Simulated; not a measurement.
{"property": "migration barrier of a dopant or an impurity", "host": "InGaAs2", "host_structure": "ordered zinc-blende", "guest": "W", "defect": "interstitial W", "charge": 2, "unpaired_electrons": 2, "choice_of_charge": "A rough first look in r²SCAN tried the charges +2, +1 and 0. This one was taken as the lowest of those over part of the gap. It needn't be the stable one at a given Fermi level.", "definition": "The highest point of the lowest path that was found on which the guest can travel without end in at least one direction, counted from the defect's lowest form (a form is a relaxed local minimum), at a fixed charge and spin. As for diffusion in equilibrium, the path needn't pass through that form, though a guest that starts there has to get out of it first. The guest may take a host atom's site while that atom stays beside it (within 3.3 Å for the lowest form, unless the path has a lower one, and about 4.7 Å on the way, or 0.3 Å more in the larger cell). It leaves out the energy to form the defect, and any trapping at others.", "method": "Plane-wave PAW DFT in our DFT code, on the host's r²SCAN lattice, with the supercell fixed and all atoms free. Forms were relaxed from many starts and joined by climbing-image elastic bands, in r²SCAN at 420 eV, in 64 sites with 2×2×2 k-points. The search then went on from its low forms and hops in 144 sites with one mean-value k-point. In all it took 292 relaxations and 154 bands in r²SCAN. r²SCAN's barrier is from single points on the deciding structures, at 520 eV with 2×2×2 k-points. HSE06's adds to each of those the change from r²SCAN to HSE06 in the 64-site cell, where both relaxed the forms and the bands. HSE06 had no search of its own. The number of unpaired electrons was held, and a path on which it changes could be lower. A charged cell has a uniform background, and no correction, which would nearly cancel in a barrier. There is no zero-point, thermal, spin–orbit or added dispersion term.", "known_errors": "Against measured barriers of interstitials, r²SCAN missed 13 in covalent semiconductors, mostly silicon, by 0.11 eV on average (at worst 0.75 too low); 5 of H, Li and He in TiO₂, SnO₂ and In₂O₃ by 0.42 eV on average (at worst 1.15 too low); and 10 loosely measured ones, most in nitrides, by 0.43 eV on average (at worst 1.15 too low). HSE06 did about as well. None was of a halogen or in HfO₂, ZrO₂ or Al₂O₃, and a measured barrier can include trapping or be along a harder direction. The search can miss a lower form or path. A second one, with other random starts and twice the effort, moved 3 of 97 barriers by over 0.1 eV. VASP, on the same structures, came within 0.02 eV of 18 r²SCAN barriers of closed-shell defects in hosts with a gap, on average, and 0.11 at worst.", "doubts": ["Some of these results are doubtful; see the notes after them."], "migration_barrier_eV": {"r2SCAN": 1.1, "HSE06": 1.05}, "r2SCAN_barrier_is_for_travel": "within the (0 0 1) plane", "directions": {"about": "These are r²SCAN's as relaxed, and those by extent count from form A. Directions and planes are in the conventional cell, and stand for their equivalents, which together may span more dimensions than one path does. All but the lowest had a lighter search, and so are upper bounds.", "r2SCAN_barriers_by_extent_of_travel_eV": {"within the (0 0 1) plane": 1.09, "in all three dimensions": 1.44}, "if_it_never_rests_on_a_host_site": {"r2SCAN_barrier_eV": 0.75, "from_a_form_whose_r2SCAN_energy_is_eV": 0.34, "which_is": "W between the sites. Nearest to the guest are 1 Ga at 2.44 Å, 3 As at 2.55 to 2.70 Å, 1 Ga at 2.94 Å and 1 As at 3.05 Å."}}, "path": {"about": "Structures and energies here are r²SCAN's as relaxed, before the final single points, and energies count from form A. A letter stands for all of a form's copies by symmetry, and a hop may be taken either way. Up to five of the lowest forms are listed, with those on the path. Other atoms than those named may lie well off their sites.", "forms": {"A": {"r2SCAN_energy_eV": 0.0, "is": "W on a site of Ga, with a displaced Ga atom 2.6 Å from it. Nearest to the guest are 4 As at 2.50 to 2.53 Å and 1 Ga at 2.60 Å."}, "B": {"r2SCAN_energy_eV": 0.34, "is": "W between the sites. Nearest to the guest are 1 Ga at 2.44 Å, 3 As at 2.55 to 2.70 Å, 1 Ga at 2.94 Å and 1 As at 3.05 Å."}, "C": {"r2SCAN_energy_eV": 0.41, "is": "W on a site of Ga, with a displaced Ga atom 2.6 Å from it. Nearest to the guest are 4 As at 2.48 to 2.54 Å and 1 Ga at 2.64 Å."}, "D": {"r2SCAN_energy_eV": 0.43, "is": "W on a site of In, with a displaced In atom 2.7 Å from it. Nearest to the guest are 4 As at 2.51 to 2.55 Å and 1 In at 2.72 Å."}, "E": {"r2SCAN_energy_eV": 0.46, "is": "W between the sites. Nearest to the guest are 1 As at 2.38 Å, 1 Ga at 2.52 Å and 3 As at 2.60 to 2.72 Å."}}, "hops": [{"hop": 1, "between": ["E", "B"], "largest_moves": "W by 1.9 Å", "r2SCAN_energies_along_it_eV": [0.46, 0.51, 0.5, 0.63, 1.09, 0.34], "is_the_highest": true, "its_moments_or_occupations_change_on_the_way": true}, {"hop": 2, "between": ["E", "E"], "largest_moves": "W by 0.5 Å", "r2SCAN_energies_along_it_eV": [0.46, 0.48, 0.53, 0.48, 0.46]}, {"hop": 3, "between": ["B", "B"], "largest_moves": "W by 0.7 Å", "r2SCAN_energies_along_it_eV": [0.34, 0.37, 0.44, 0.37, 0.34]}], "a_sequence_of_hops_that_repeats": [1, 2, 1, 3], "at_the_highest_saddle": "Nearest to the guest are 3 As at 2.47 to 2.61 Å, 1 Ga at 2.54 Å, 1 Ga at 2.84 Å and 1 In at 2.96 Å.", "r2SCAN_top_of_the_lowest_path_found_that_passes_through_A_as_relaxed_eV": 1.36}, "other_spins_with_energies_over_this_lowest_form": [{"unpaired_electrons": 4, "lowest_form_eV": {"r2SCAN": 0.7, "HSE06": 0.57}, "top_of_its_path_eV": {"r2SCAN": 1.01, "HSE06": 0.9}}, {"unpaired_electrons": 0, "is_a_closed_shell": true, "lowest_form_eV": {"r2SCAN_in_the_smaller_cell": 0.48}, "top_of_its_path_eV": {"r2SCAN_in_the_smaller_cell": 1.7}}], "r2SCAN_as_relaxed_by_sites_in_the_supercell_eV": {"64": 1.11, "144": 1.09, "64, for the larger cell's form and saddle": 1.11}, "structures": {"about": "The cells are the host's r²SCAN ones. The atoms are those within 4.5 Å of the guest, in Å from it, as r²SCAN relaxed them. The saddle needn't lie beside the lowest form.", "space_group": "P-4m2 (115)", "conventional_cell_ang": [[4.153, 0.0, 0.0], [0.0, 4.153, 0.0], [0.0, 0.0, 5.924]], "supercell_ang": [[12.458, 0.0, 11.847], [0.0, 12.458, 11.847], [0.0, -12.458, 11.847]], "lowest_form": ["W 0.00 0.00 0.00", "As 0.00 2.00 1.49", "As -2.14 -0.14 -1.31", "As 2.14 -0.14 -1.31", "As 0.00 -2.15 1.33", "Ga 0.00 2.14 -1.47", "In 2.13 1.93 3.08", "In -2.13 1.93 3.08", "Ga -4.22 -0.17 0.09", "Ga 4.22 -0.18 0.09", "In -2.09 -2.26 -2.91", "In 2.09 -2.26 -2.91", "Ga 0.00 4.24 0.29", "In -2.06 -2.21 2.99", "In 2.07 -2.22 3.00", "In -2.36 1.87 -3.05", "In 2.36 1.87 -3.05", "Ga 0.00 -4.31 0.05"], "highest_saddle": ["W 0.00 0.00 0.00", "As 0.81 0.49 2.28", "As -1.53 -1.82 -0.79", "Ga 0.95 -2.22 0.77", "As -1.30 2.18 -0.59", "Ga 0.93 2.56 0.79", "In -1.42 0.22 -2.59", "In 2.76 0.21 -2.21", "As 2.93 -1.91 -0.67", "As 2.90 2.33 -0.66", "In -1.39 0.26 3.73", "As -3.42 0.21 2.09", "As 0.79 0.21 -3.94", "Ga -3.53 -1.84 0.71", "Ga -3.45 2.28 0.74"]}, "notes_on_the_results": {"doubts": ["The search reached its limit of time before it had tried every likely hop, so a lower path is likelier than usual.", "If the spin changes on the way, to 4 unpaired electrons, the barrier in HSE06 could be as low as 0.90 eV. The crossing between the spins wasn't calculated."]}, "warnings_in_any_run_including_those_set_aside": {"cutoff_below_recommended": "The cutoff of 420 eV is below the recommended 500 eV.", "changed_orbitals": "An atom's p, d or f electrons moved to other orbitals or atoms between two SCF runs.", "neb_electronic_states": "The barrier may be based on energies from two different electronic states.", "neb_end_point": "The first end point has a residual force of 0.0535 eV/Å, so the barrier from this end point is underestimated.", "barrier_in_doubt": "The path is highest at an end point, so it has no barrier, to the accuracy of force_tolerance."}, "run_times": ["a first look at one charge, with several r²SCAN relaxations side by side, in our DFT code (65 atoms): 2,525 s on 16 vCPUs (AMD EPYC).", "a stretch of the search, which is many r²SCAN relaxations and elastic bands, in our DFT code, 15 runs (65 to 145 atoms): 1,300 to 7,588 s each on 32 vCPUs (AMD EPYC).", "r²SCAN single point, in our DFT code, 12 runs (65 atoms): 36 to 104 s each on 16 vCPUs (AMD EPYC).", "a stretch of the search, which is many r²SCAN relaxations and elastic bands, in our DFT code, 9 runs (65 atoms): 5,933 to 6,987 s each on 16 vCPUs (AMD EPYC).", "r²SCAN single point, at the higher cutoff and on the finer mesh, in our DFT code, 5 runs (145 atoms): 668 to 793 s each on 16 vCPUs (AMD EPYC).", "relaxations in r²SCAN and then in HSE06, in our DFT code, 3 runs (65 atoms): 1,017 to 1,677 s each on 16 vCPUs (AMD EPYC).", "elastic bands in r²SCAN and then in HSE06, with their ends' relaxations, in our DFT code, 2 runs (65 atoms): 2,804 to 3,719 s each on 32 vCPUs (AMD EPYC).", "HSE06 single point, in our DFT code, 2 runs (65 atoms): 724 to 964 s each on 16 vCPUs (AMD EPYC)."]}